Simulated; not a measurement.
{"formula": "Cu2Au2Se7", "space_group": "P-1", "property": "Bader charges", "method": {"name": "r²SCAN+rVV10, with Bader's analysis of the density", "program": "our DFT code", "known_error": "In our tests on over 100 crystals, our DFT code's and VASP's mean charges of an element differed by 0.01 e in the median, and by about 0.3 e at most, in perchlorates, where our DFT code's match a calculation with all the electrons."}, "notes": ["Sites are numbered by element in the order of the structure's list, and are given only where an element's atoms differ by 0.05 e or more.", "A Bader charge is not an oxidation state: in a salt it's usually smaller, and in an alloy it also counts how the atoms share the space.", "Our own script averages the atoms' charges, and gives any maximum of the density on a bond between two like atoms of a non-metal or metalloid to those atoms.", "The values leave out spin–orbit coupling.", "The remaining notes are on the crystal's structure and ground state.", "r²SCAN+rVV10 puts Cu's and Ag's filled d levels too high, so such a compound's gap is typically 0.6 to 1.1 eV too narrow, and can close."], "values": {"mean_charges_e": {"Cu": 0.44, "Au": 0.15, "Se": -0.17}, "charges_of_unlike_sites_e": {"Se1": -0.33, "Se2": -0.12, "Se3": -0.18, "Se4": -0.13}, "mean_basin_volumes_Å3": {"Cu": 16.9, "Au": 24.7, "Se": 27.7}}, "structure": {"cell": {"a": 5.551, "b": 7.295, "c": 7.815, "alpha": 112.77, "beta": 98.75, "gamma": 100.02}, "sites": [["Cu", "2i", 0.325, 0.3072, 0.1067], ["Au", "2i", 0.1361, 0.2778, 0.6357], ["Se", "1a", 0, 0, 0], ["Se", "2i", 0.1625, -0.0016, 0.3367], ["Se", "2i", 0.2173, 0.5306, 0.9759], ["Se", "2i", 0.3756, 0.5803, 0.6047]], "relaxed_in": "r²SCAN+rVV10", "starting_structure": "a calculated one from the Alexandria database"}, "ground_state": {"method": "r²SCAN+rVV10", "program": "our DFT code", "energy_above_hull_meV_per_atom": 143, "magnetic_order": "none"}, "run_times": {"this_property": ["Our DFT code, r²SCAN+rVV10 single point with Bader charges (11 atoms, 175 k-points): 28 s on 16 vCPUs (AMD EPYC)."]}}